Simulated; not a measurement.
{"step": "Rh(CH3C(CH2)CH3)(PF3)2* → Rh(PF3)2* + CH3C(CH2)CH3*", "face": "RhAl(110)", "about": "Part of a network of reactions for the thermal atomic layer deposition of RhAl on itself. The slab was cut from the crystal at rev-vdW-DF2's lattice (a = 2.990 Å), and is 6.4 Å thick, with its lowest 50% of atoms held and Al and Rh outermost. In rev-vdW-DF2 it had the lowest surface energy of 8 endings of 5 low-index faces that aren't polar, each in its smallest cell, at chemical potentials midway between those of the film's equilibria with its two neighbouring solids. In rev-vdW-DF2's tests of this slab with Cl, CO and an adatom, a finer k-mesh than the energies' moved an energy of adsorption by up to 0.04 eV (2.3%), a wider cell (where the site was the same) by 0.009 eV (0.5%), and more held layers by 0.06 eV (3.7%), where the percentages are of those energies' mean size.", "method": "Plane-wave PAW DFT in our DFT code. rev-vdW-DF2 made the structures and vibrations, from starts that learned potentials proposed, and r²SCAN+rVV10, optB88-vdW and RPBE are single points on those structures. optB88-vdW is close kin to rev-vdW-DF2, so their agreement shows little, and RPBE has no dispersion, so it binds large fragments too weakly. A star marks what is adsorbed. Each fragment is alone in its cell on a clean face, where a film that grows is crowded and rough. Energies are electronic, with no zero-point energy unless they say so. The slab is Al56Rh56, with its lowest 56 atoms held, in a cell of 1.77 nm² by 25 Å, with a dipole correction. Its k-mesh is 2×2 shifted for structures and 2×2 shifted for energies, which are extrapolated from a Gaussian smearing of 0.2 eV. Each energy had a search for lower electronic states. rev-vdW-DF2's also tested for a magnet, and the other methods have spin only where it found one. Wavenumbers are with the slab held still, so by the reduced mass the stretch of a bond to one of its atoms is too low, by up to about half where that atom is much the lighter. Reactants and products are each at their lowest found, and apart, from runs that aren't among those timed here. Atoms count as bonded within 1.22 times the sum of their covalent radii plus 0.1 Å, and hollows of different stacking aren't told apart.", "search": "The learned potential PET-MAD began 32 scans, and refined the lowest. DFT tried 1 of the lowest paths, and a lower one may exist. Moves between sites and conformers are taken to be faster than the step. One calculator jumped between all these structures, which is the likely cause of any warning on its trajectory's energy.", "known_errors": ["Against 15 barriers of small molecules on Ru, Rh, Ir and NiAl, derived from measurements (three are those of functionals that match molecular beams, one of them RPBE), the mean absolute error was 0.41 eV (46% of the mean size) in rev-vdW-DF2, 0.50 (55%) in r²SCAN+rVV10, 0.35 (39%) in optB88-vdW and 0.16 (18%) in RPBE. On average rev-vdW-DF2 put the 7 from the gas 0.56 eV (77%) too low, the 5 splittings on the surface 0.29 eV (31%) too low and the 3 recombinations 0.28 eV (22%) too high. In rev-vdW-DF2, 29 differences between them of over 0.2 eV (0.87 on average) were 58% off, and 86% had the right sign. So rev-vdW-DF2 missed our pass mark (0.2 eV and 25%, with differences under 50% off and 85% right in sign). RPBE met it. Trends between faces are barely tested. No measured case had a halogen, a precursor or a large ligand, or was on Mo or a silicide.", "In all 26 whole reactions that were checked against tabulated enthalpies (of metal halides, carbonyls and RuO₄), all four methods put the way from the gaseous precursor to the film too far uphill, by a mean 1.6 to 1.9 eV a molecule (47% to 57% of the mean size). Their spread doesn't show this error, and how it's shared among the steps is unknown.", "A random 162 steps were searched again on PET-MAD alone, about three times as hard and from another seed. In rev-vdW-DF2 its top was over 0.1 eV lower (about 14% of a typical barrier) in 24, and that much higher in 11. Only 10 of the lower ones were converged saddles that lead to the products, and those were at most 0.5 eV lower.", "As a test of the program alone, VASP made r²SCAN+rVV10 single points on the same structures for 1099 steps of smaller fragments without spin. Its barriers differed from our DFT code's by a mean 0.004 eV (0.6% of their mean size), and by at most 0.03."], "outcome": "In DFT a rough band between a minimum of the reactants and one of the products showed no saddle above both, so the top is the highest minimum on it.", "top_above_the_reactants_eV": {"rev-vdW-DF2": 0.0, "r²SCAN+rVV10": 0.0, "optB88-vdW": 0.0, "RPBE": 0.0, "range": "0.00 eV, of values near zero (0.00 eV without RPBE)"}, "reaction_energy_eV": {"rev-vdW-DF2": -0.54, "r²SCAN+rVV10": -0.53, "optB88-vdW": -0.42, "RPBE": -0.46, "range": "0.12 eV, 25% of their mean size (0.12 eV without RPBE)", "signs": "agree"}, "rates": {"about": "By transition-state theory, at kT/h over the highest in free energy of the top and the two sides, with no tunnelling, diffusion or count of equivalent paths. Where two fragments meet, a constant is per site, and is to be multiplied by both coverages. The adsorbate's atoms vibrate harmonically on a rigid slab, with imaginary modes and those under 50 cm⁻¹ raised to that, which understates the entropy of what is loosely bound.", "°C": [200, 300, 400], "forward": "In every method its free energy only falls, so it's at the theory's ceiling of kT/h, about 1e13 per s.", "backward": {"rev-vdW-DF2_zero_point_change_to_the_top_eV": -0.01, "rev-vdW-DF2_prefactor_over_the_top_at_300_°C_per_s": "5.0e+13", "log10_rate_constant_per_s": {"rev-vdW-DF2": [8.0, 9.1, 9.9], "r²SCAN+rVV10": [8.0, 9.1, 9.9], "optB88-vdW": [9.2, 10.1, 10.7], "RPBE": [8.7, 9.7, 10.4], "range": [1.2, 1.0, 0.8], "range_without_RPBE": [1.2, 1.0, 0.8]}}}, "in_rev-vdW-DF2": {"apart": {"Rh(CH3C(CH2)CH3)(PF3)2*": "Rh to 2 Al and 2 Rh", "Rh(PF3)2*": "Rh to 2 Al and 2 Rh", "CH3C(CH2)CH3*": "C to 1 Rh (×2)"}, "along_the_path": {"before": {"eV_against_the_top_on_the_structures_mesh": 0.0, "parting_Rh1–C2_Å": 2.63, "bonded": "Rh to 2 Al and 2 Rh"}, "top": {"eV_against_the_top_on_the_structures_mesh": 0.0, "parting_Rh1–C2_Å": 2.63, "bonded": "Rh to 2 Al and 2 Rh"}, "after": {"eV_against_the_top_on_the_structures_mesh": 0.0, "parting_Rh1–C2_Å": 3.25, "bonded": "Rh to 2 Al and 2 Rh"}}, "at_the_top": {"bonds_to_the_slab_Å": {"Rh1–Al(s)": [2.44, 2.55], "Rh1–Rh(s)": [2.97, 2.97]}, "own_bonds_Å": {"C2–C5": 1.36, "C5–C6": 1.5, "C5–C10": 1.5, "Rh1–P15": 2.19, "F14–P15": 1.59, "P15–F16": 1.59, "P15–F17": 1.6, "Rh1–P19": 2.19, "F18–P19": 1.59, "P19–F20": 1.59, "P19–F21": 1.6}, "bader_charge_e": -0.84, "bader_charges_e": {"Rh1": -0.76, "C2": -0.1, "C5": -0.01, "C6": 0.01, "C10": 0.02, "F14": -0.79, "P15": 2.33, "F16": -0.81, "F17": -0.82, "F18": -0.82, "P19": 2.35, "F20": -0.81, "F21": -0.79}, "work_function_eV": {"clean": 5.02, "with_it": 4.79}, "d_band_centre_of_the_bonded_atoms_when_clean_eV": -1.62, "largest_move_of_a_slab_atom_Å": 0.06, "wavenumbers_cm-1": "23 24 38 47 56 58 66 72 78 94 95 108 127 144 158 174 184 195 204 217 242 261 273 324 336 358 367 384 412 436 480 491 744 747 756 768 778 786 798 802 896 920 943 988 1038 1049 1260 1342 1359 1372 1386 1412 1426 1444 1573 2845 2930 2947 2995 2998 3026 3048 3116", "structure_Å": "Rh1 0.00 0.00 1.94; C2 2.07 0.91 3.28; H3 2.68 1.12 2.40; H4 2.32 0.01 3.84; C5 1.32 1.89 3.87; C6 1.19 3.26 3.28; H7 1.60 3.32 2.25; H8 0.14 3.59 3.24; H9 1.74 3.99 3.90; C10 0.77 1.73 5.26; H11 1.42 2.28 5.95; H12 -0.23 2.17 5.36; H13 0.74 0.68 5.57; F14 -1.90 0.32 4.52; P15 -1.75 0.76 3.00; F16 -2.09 2.30 3.25; F17 -3.24 0.31 2.59; F18 -0.52 -3.15 2.82; P19 0.40 -1.87 3.00; F20 1.80 -2.62 3.08; F21 0.22 -1.77 4.59; Al(s) 1.30 0.92 -0.06; Al(s) -1.20 -0.86 -0.01; Rh(s) 1.30 -1.70 -0.13; Rh(s) -1.17 1.79 -0.13"}}, "notes": ["Whatever has over nine atoms other than H is in a wider cell than the rest. Each energy is taken against its own cell's clean slab."], "doubts": ["Some of these results are doubtful; see the notes after them."], "notes_on_the_results": {"doubts": ["Rh(CH3C(CH2)CH3)(PF3)2* is 0.21 eV higher in rev-vdW-DF2 in the lowest pose found with no bond past the usual limit."]}, "run_times": ["a search for a fragment's poses with the learned potential PET-MAD (133 atoms): 1,191 s on 16 vCPUs (AMD EPYC).", "a search for a step's saddles with the learned potential PET-MAD (133 atoms): 1,431 s on 16 vCPUs (Intel Xeon).", "rev-vdW-DF2 search for a saddle and its ends in our DFT code, with the learned potential PET-MAD choosing the steps (133 atoms): 3,400 s on 16 vCPUs (Intel Xeon).", "rev-vdW-DF2 relaxation of a slab in our DFT code (112 atoms): 67 s on 16 vCPUs (AMD EPYC).", "rev-vdW-DF2 single point on a slab in our DFT code, with a search for lower electronic states, 3 runs (112 to 133 atoms): 44 to 1,503 s each on 16 vCPUs (AMD EPYC, Intel Xeon).", "r²SCAN+rVV10 single point on a slab in our DFT code, with a search for lower electronic states, 2 runs (112 to 133 atoms): 207 to 299 s each on 16 vCPUs (AMD EPYC, Intel Xeon).", "optB88-vdW single point on a slab in our DFT code, with a search for lower electronic states, 2 runs (112 to 133 atoms): 58 to 105 s each on 16 vCPUs (AMD EPYC, Intel Xeon).", "RPBE single point on a slab in our DFT code, with a search for lower electronic states, 2 runs (112 to 133 atoms): 45 to 56 s each on 16 vCPUs (AMD EPYC).", "rev-vdW-DF2 force constants of an adsorbate by finite differences in our DFT code, 4 runs (133 atoms): 833 to 2,935 s each on 16 vCPUs (AMD EPYC, Intel Xeon)."]}